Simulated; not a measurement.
{"formula": "Fr2KTaTe4", "space_group": "I-42m", "property": "refractive index and optical absorption", "method": {"name": "r²SCAN+rVV10 by independent particles, moved to HSE06's gap, without excitons, local fields, phonons or spin–orbit coupling", "program": "dft", "known_error": "In our tests on 54 crystals with direct gaps over 1.2 eV, it missed the refractive index measured below the gap by 3% on average, while Abbe numbers were about a quarter too high, and absorption near the edge was often only half the measured."}, "notes": ["If p, d or f levels of Te form a band edge, spin–orbit coupling mixes them, which can shrink the spread between polarisations.", "The onsets share the error of HSE06's gap. In our tests on 150 semiconductors to which it gave 1 to 4 eV, HSE06 missed the measured gap by 0.3 eV on average, and was up to about 1 eV too narrow in ionic ones.", "Coordinates of k are in the reciprocal axes of the conventional cell.", "The remaining notes are on the crystal's structure and ground state.", "Nearly all the compounds of Fr from which the hull is built are copies of like elements' compounds, so a missing competing phase is likelier than usual.", "The gap in r²SCAN+rVV10 is typically 20 to 30% too narrow, by our tests.", "With spin–orbit coupling a gap in r²SCAN+rVV10 is usually too narrow, so it needn't be nearer the real one than the gap without."], "caution": "Some of these results are doubtful; see the notes after them.", "structure": {"cell": {"a": 9.277, "c": 8.41}, "sites": [["Fr", "4c", 0, 0.5, 0], ["K", "2a", 0, 0, 0], ["Ta", "2b", 0, 0, 0.5], ["Te", "8i", 0.1626, 0.1626, 0.3186]], "relaxed_in": "r²SCAN+rVV10", "starting_structure": "a guess, made by putting other elements into another crystal's structure, with its cell estimated from like compounds, by learned potentials and a fit to DFT's volumes"}, "values": {"refractive_index_at_long_wavelengths": 2.29, "electronic_permittivity": 5.24, "refractive_index_at_589_nm": 2.72, "refractive_index_at_589_nm_by_polarisation": {"across c": 2.78, "along c": 2.61}, "birefringence_at_long_wavelengths": 0.017, "birefringence_at_589_nm": 0.166, "abbe_number": null, "onset_of_direct_absorption_at_1_per_μm_eV": 2.13, "onset_above_band_gap_eV": 0.02, "onset_of_direct_absorption_at_10_per_μm_eV": 2.56, "direct_absorption_at_589_nm_per_μm": 0, "efficiency_of_an_ideal_solar_cell_0.5_μm_thick_by_direct_absorption_percent": 19.7}, "ground_state": {"method": "r²SCAN+rVV10", "program": "dft", "energy_above_hull_meV_per_atom": 4, "magnetic_order": "none"}, "notes_on_the_results": {"notes": ["Every transition is moved up by 0.44 eV, which makes the least direct gap 2.11 eV, as in HSE06. That is also its band gap.", "The transition across r²SCAN+rVV10's least direct gap, at the zone-boundary point k = (1, 0, 0), is allowed: its Kane energy 2|p|²/m is 1.28 eV, as a mean over polarisations (1.9 across c and 0.00 along c). That is summed over the 2 transitions within about 0.03 eV of the lowest.", "Some polarisation reaches 1 per μm at 2.12 eV, and at 2.29 eV all of them do, a spread of 0.17 eV. By axis, it is first reached at 2.12 eV across c and 2.29 eV along c.", "Up to 9 eV, the mean ε₂, smoothed by 0.1 eV, has peaks of 5.2 at 3.1 eV, 8.2 at 3.6 eV, 5.0 at 4.3 eV and 9.0 at 6.2 eV.", "The mean index rises by 0.3176 from 656 to 486 nm, for an Abbe number of 5.4, which doesn't count, since the crystal absorbs at or near those wavelengths.", "Sunlight (AM1.5G) offers 12.3 mA/cm² above the band gap of 2.11 eV, of which a film 500 nm thick on a mirror, with no reflection at its front, absorbs 11.9. With only the radiative loss of a perfect absorber with that gap, a film's efficiency would be 19.7%.", "Spin–orbit coupling, which is left out, narrows the least direct gap by 0.16 eV, and may move the onsets by as much. The absorption at 589 nm could then be much stronger."]}, "run_times": {"this_property": ["HSE06 single point with band energies (8 atoms, 3×3×3 k-mesh, bands at 4 k-points): 20 s on 32 vCPUs (Intel Xeon).", "r²SCAN+rVV10 single point with independent-particle optics, 2 runs (8 atoms, 45 k-points): 39 s (1 k-point for the optics, 24 empty bands) and 5.8 min (65 empty bands, k·p interpolation between the k-points) on 4 vCPUs (Intel Xeon).", "Together these used 37 vCPU-minutes."]}}